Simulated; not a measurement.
{"material": "amorphous N₅₃Si₄₇ at 2.884 g/cm³", "family": "covalent amorphous films", "design": {"base": "Si", "second": "N", "second_percent": 53, "third": null, "third_percent": 0, "fourth": null, "fourth_percent": 0, "packing": 97}, "nominal_atomic_percent": {"N": 53.0, "Si": 47.0}, "method": "One cell of this glass, which learned potentials quenched from the melt and DFT then relaxed. One cell's values scatter about the glass's. Springs hindered gas molecules from forming while it was hot, and where there is Si they also hinder any O from bonding to C or H. The density is an input. So fast a quench leaves far more dangling bonds than a real film has, and the composition may really crystallise or unmix. VASP then calculated the cells in r²SCAN+rVV10 at one k-point, without spin. A cell counts as relaxed if no force is over 0.15 eV/Å. A learned potential proposes how the ions follow a strain or a field, and directions in which it slides are pinned. That can leave one cell's modulus a fifth too high. The moduli are Voigt's averages, an upper bound. Neighbours are counted within 0.4 Å of the sum of their covalent radii but not across four-membered rings, and their means are over the atoms other than hydrogen. The mean bond length averages each kind of bond's median, and leaves out bonds to hydrogen. The formation energy is from the elements' crystals and molecules, whose runs had their own cutoff and k-meshes, with no correction. The electrons' responses are plain r²SCAN's. The spectrum is of independent electrons on a finer mesh, with the empty bands raised by HSE06's shift. The index is at 633 nm, from ε∞ in a finite field, with that spectrum's dispersion. A defect's absorption can pull a cell's index below √ε∞.", "check_against_measurements": {"summary": "Against measurements on deposited films, at their measured densities, this method's mean error, and its root-mean-square error in a change, were: Young's modulus 15% high and 31% (9 cases, and 4 with no value); index 31% high and 76% (10 cases, and 7 with no value); dielectric constant κ 4% low and 23% (13 cases, and 1 with no value). Over amorphous materials of all sorts, they were 1% high and 2% for 50 bond lengths, and 1% high and 13% for 53 coordination numbers. The index did no better than predicting no change. No formation energy or thermal conductivity was compared.", "properties": {"Young's modulus": {"bar": "missed, with an error in a change of 31%, against a bar of 22% and 143% for predicting no change", "least_change_taken_as_resolved": "37%"}, "dielectric constant κ": {"bar": "missed, with an error in a change of 23%, against a bar of 15% and 40% for predicting no change", "least_change_taken_as_resolved": "27%"}, "mean bond length": {"bar": "missed, with an error in a change of 2.7% among films, against a bar of 2% and 22% for predicting no change", "least_change_taken_as_resolved": "4%"}, "mean coordination number": {"bar": "missed, with an error in a change of 13% (15% among films), against a bar of 10% and 69% for predicting no change", "least_change_taken_as_resolved": "17%"}}, "failed": {"refractive index": "an error in a change of 76%, against a bar of 3.5% and 18% for predicting no change"}}, "atoms_in_the_cell": {"N": 52, "Si": 46}, "density_g_per_cm3": 2.884, "youngs_modulus_gpa": 251.382, "mean_coordination": 3.49, "mean_bond_length_angstrom": 1.805, "formation_energy_ev_per_atom": -0.968, "pressure_gpa": -7.544, "bulk_modulus_gpa": 150.249, "shear_modulus_gpa": 102.928, "failures": [], "structure_from_the_learned_potential": {"cubic_cell_side_angstrom": 10.517, "positions_angstrom": {"N": [[1.575, 6.858, 2.001], [8.486, 4.636, 4.369], [2.743, 9.199, 3.746], [6.97, 1.148, 1.543], [5.233, 2.343, 3.575], [9.268, 1.261, 7.476], [9.048, 0.121, 10.152], [5.051, 8.525, 2.237], [0.103, 7.723, 6.576], [10.419, 8.26, 0.418], [0.477, 4.128, 3.045], [10.437, 2.798, 9.369], [8.586, 6.285, 6.806], [4.751, 5.178, 3.067], [8.843, 0.161, 3.832], [1.079, 1.295, 3.448], [5.735, 10.346, 4.075], [4.781, 7.606, 4.878], [0.534, 5.011, 0.274], [2.787, 8.47, 6.83], [7.022, 4.282, 1.619], [9.803, 2.401, 5.288], [6.056, 5.257, 5.673], [2.987, 3.004, 1.995], [4.212, 0.495, 1.643], [2.405, 6.878, 9.805], [2.453, 1.375, 9.976], [1.646, 2.163, 7.145], [7.645, 2.54, 9.648], [3.462, 5.483, 6.392], [0.477, 4.928, 5.685], [5.571, 4.293, 8.36], [6.987, 6.659, 3.402], [9.354, 6.206, 2.147], [2.72, 3.98, 9.218], [0.692, 10.277, 5.682], [10.508, 8.486, 3.402], [8.322, 5.105, 9.335], [4.592, 5.425, 0.17], [2.174, 6.728, 4.663], [2.659, 3.559, 4.513], [6.99, 1.355, 5.619], [8.422, 9.093, 5.597], [4.561, 2.824, 6.308], [7.947, 8.708, 1.633], [5.012, 2.748, 0.158], [0.408, 5.405, 8.373], [0.811, 9.659, 8.63], [7.881, 3.687, 6.985], [2.476, 9.295, 0.516], [8.847, 8.165, 8.558], [3.382, 0.928, 5.184]], "Si": [[7.26, 3.888, 8.601], [4.44, 4.066, 9.688], [9.813, 9.504, 4.584], [6.751, 2.698, 0.69], [0.188, 1.411, 6.477], [10.063, 4.006, 4.548], [2.083, 0.167, 4.36], [8.31, 2.178, 6.325], [3.604, 1.862, 0.778], [4.91, 4.479, 6.73], [1.595, 7.813, 0.529], [5.897, 9.57, 9.826], [2.148, 5.123, 5.246], [7.427, 10.389, 4.836], [3.386, 7.187, 5.82], [2.287, 10.182, 9.538], [0.404, 5.483, 1.895], [10.428, 6.007, 6.883], [5.581, 0.933, 2.602], [5.74, 7.543, 8.494], [5.577, 6.166, 4.272], [1.702, 5.38, 9.528], [4.535, 8.948, 3.806], [1.679, 2.569, 8.938], [9.659, 1.578, 3.224], [1.158, 8.984, 7.014], [1.628, 7.806, 3.453], [3.806, 9.396, 7.926], [8.006, 5.332, 2.818], [7.643, 10.224, 0.669], [8.923, 8.045, 6.82], [5.983, 9.726, 7.552], [2.957, 2.368, 5.965], [4.148, 7.031, 10.107], [9.871, 9.182, 9.567], [4.221, 9.348, 0.898], [4.105, 3.598, 3.23], [6.524, 7.623, 1.938], [9.119, 1.618, 9.219], [5.227, 1.567, 5.155], [7.918, 6.668, 8.659], [9.963, 4.512, 9.537], [1.675, 2.869, 3.08], [5.677, 5.481, 1.476], [9.52, 7.958, 1.909], [7.72, 5.018, 5.883]]}}, "structure_relaxed_by_dft": {"cubic_cell_side_angstrom": 10.517, "positions_angstrom": {"N": [[1.565, 6.867, 1.995], [8.471, 4.563, 4.297], [2.739, 9.19, 3.74], [6.982, 1.178, 1.537], [5.227, 2.331, 3.554], [9.275, 1.286, 7.466], [9.073, 0.155, 10.162], [5.105, 8.552, 2.247], [0.087, 7.725, 6.623], [10.409, 8.294, 0.445], [0.486, 4.109, 2.992], [10.461, 2.796, 9.361], [8.679, 6.226, 6.574], [4.737, 5.167, 3.055], [8.827, 0.118, 3.962], [1.069, 1.282, 3.48], [5.706, 10.36, 4.104], [4.778, 7.601, 4.86], [0.529, 5.036, 0.231], [2.783, 8.452, 6.833], [7.001, 4.303, 1.581], [9.8, 2.377, 5.247], [6.07, 5.25, 5.631], [2.992, 2.964, 1.98], [4.24, 0.462, 1.607], [2.381, 6.9, 9.797], [2.495, 1.383, 9.931], [1.643, 2.163, 7.13], [7.651, 2.567, 9.622], [3.481, 5.476, 6.36], [0.502, 4.892, 5.63], [5.576, 4.314, 8.34], [6.986, 6.639, 3.349], [9.372, 6.21, 2.153], [2.73, 3.999, 9.191], [0.694, 10.258, 5.703], [10.499, 8.475, 3.432], [8.348, 5.126, 9.293], [4.581, 5.461, 0.149], [2.175, 6.72, 4.652], [2.666, 3.548, 4.485], [6.979, 1.365, 5.623], [8.406, 9.016, 5.688], [4.562, 2.833, 6.275], [7.949, 8.78, 1.694], [5.014, 2.771, 0.147], [0.426, 5.372, 8.304], [0.815, 9.671, 8.636], [7.868, 3.686, 6.945], [2.428, 9.34, 0.525], [8.822, 8.15, 8.649], [3.375, 0.926, 5.183]], "Si": [[7.294, 3.95, 8.567], [4.445, 4.091, 9.667], [9.787, 9.423, 4.678], [6.751, 2.716, 0.656], [0.187, 1.399, 6.47], [10.065, 3.999, 4.501], [2.079, 0.149, 4.376], [8.301, 2.186, 6.312], [3.632, 1.834, 0.753], [4.936, 4.48, 6.703], [1.576, 7.835, 0.524], [5.906, 9.663, 9.754], [2.159, 5.11, 5.22], [7.385, 10.315, 4.972], [3.384, 7.188, 5.81], [2.299, 10.184, 9.531], [0.413, 5.488, 1.856], [10.403, 5.985, 6.815], [5.583, 0.922, 2.584], [5.77, 7.625, 8.573], [5.585, 6.168, 4.251], [1.696, 5.407, 9.475], [4.542, 8.953, 3.795], [1.69, 2.587, 8.925], [9.635, 1.506, 3.292], [1.15, 8.961, 7.041], [1.62, 7.803, 3.455], [3.845, 9.342, 7.948], [8.01, 5.315, 2.78], [7.645, 10.257, 0.651], [8.847, 7.907, 6.934], [5.975, 9.752, 7.444], [2.961, 2.364, 5.965], [4.118, 7.106, 10.176], [9.869, 9.198, 9.569], [4.212, 9.225, 0.843], [4.103, 3.581, 3.215], [6.551, 7.63, 1.893], [9.124, 1.644, 9.219], [5.227, 1.554, 5.138], [7.848, 6.868, 9.597], [9.962, 4.524, 9.483], [1.674, 2.841, 3.054], [5.642, 5.491, 1.48], [9.513, 7.981, 1.931], [7.745, 5.018, 5.832]]}}, "run_times": ["melt and quenches on learned NEPs in LAMMPS, and an anneal on PET-MAD-S 1.6, 6 runs (98 to 102 atoms): 5,926 to 8,584 s each on 4 vCPUs (AMD EPYC).", "r²SCAN+rVV10 relaxation in VASP, 6 runs (98 to 102 atoms): 731 to 1,540 s each on 16 vCPUs (AMD EPYC).", "r²SCAN response to a field in VASP, 4 runs (98 to 102 atoms): 710 to 2,116 s each on 16 vCPUs (AMD EPYC, Intel Xeon).", "r²SCAN+rVV10 force constants in VASP, 3 runs (98 to 102 atoms): 328 to 796 s each on 16 vCPUs (AMD EPYC, Intel Xeon).", "r²SCAN+rVV10 elastic constants in VASP, 6 runs (98 to 102 atoms): 687 to 1,414 s each on 16 vCPUs (AMD EPYC).", "HSE06 levels in VASP, 4 runs (98 to 102 atoms): 87 to 179 s each on 16 vCPUs (AMD EPYC, Intel Xeon).", "r²SCAN optical spectrum in VASP, 4 runs (98 to 102 atoms): 377 to 686 s each on 16 vCPUs (AMD EPYC, Intel Xeon).", "r²SCAN+rVV10 force constants in VASP, with no result: 389 s on 16 vCPUs (AMD EPYC)."]}